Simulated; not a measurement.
{"formula": "RhAg2Zn5", "space_group": "I4/mmm", "property": "optical response and colour of a metal", "method": {"name": "r²SCAN", "program": "dft", "known_error": "In our tests on 21 metals, its reflectance near 633 nm missed the measured one by 4 percentage points in the median, but by 19 to 28 in copper, TiN and AuAl₂, and in an earlier test by 38 in VN."}, "notes": ["The spectrum is that of independent particles, without local fields or spin–orbit coupling. The free electrons' damping isn't calculated, but taken as 0.1 eV. The transitions between bands are smeared by 0.1 eV, and their lifetimes, which would smooth peaks and dips, are left out.", "A reflectance is a flat surface's at normal incidence, and the colour is that of its mirror reflection in daylight. They and ε are means over polarisations. The film is free-standing and has that mean ε, and the sunlight is AM1.5G. The sphere is far smaller than the wavelength, and a value for a range is a mean over photon energy. The dip is the lowest clear local minimum from 390 to 750 nm, and its place is only rough.", "r²SCAN puts the filled d bands of Ag too high, so any transitions from them begin too low, in a true metal by some tenths of an eV.", "The lowest plasmon is taken as the first energy at which ε₁ rises through zero with an ε₂ under 2, or under 5 if that zero is sharp. The strongest peak of energy loss can lie far higher. Over 8 eV ε₁ often grazes zero, so the plasmon can be many eV wide, and another zero could have counted. Its energy hasn't been tested against measurement."], "values": {"unscreened_plasma_energy_of_free_electrons_eV": 6.5, "least_unscreened_plasma_energy_over_polarisations_eV": 4.99, "polarisation_of_plasmon_and_onset": "across c", "lowest_plasmon_eV": 12.19, "interband_onset_eV": null, "reflectance_percent": {"450 nm": 51, "550 nm": 54, "633 nm": 66, "650 nm": 67}, "permittivity_at_633_nm": {"ε1": -9.7, "ε2": 15}, "dip_in_reflectance": {"wavelength_nm": 410, "reflectance_percent": 48}, "interband_ε2": {"0.5 eV": 44, "0.75 eV": 41, "1 eV": 29, "1.25 eV": 20, "1.5 eV": 20, "2 eV": 13, "3 eV": 12, "5 eV": 7.1}, "plasmonic_quality_−ε1/ε2_at_633_nm": 0.65, "colour_CIELAB": {"L*": 80, "a*": 7, "b*": 6, "C*": 9}, "sunlight_absorbed_by_an_opaque_piece_percent": 32, "daylight_through_a_10_nm_film_percent": 32, "width_of_hyperbolic_range_eV": 0.0, "absorption_of_a_small_sphere_in_water_um2_per_um3": {"400 to 700 nm": 20, "700 to 1350 nm": 3.9}, "mean_interband_ε2_from_800_to_2500_nm": 30}, "structure": {"cell": {"a": 3.942, "c": 14.929}, "sites": [["Rh", "2a", 0, 0, 0], ["Ag", "4e", 0, 0, 0.2434], ["Zn", "2b", 0, 0, 0.5], ["Zn", "8g", 0, 0.5, 0.1177]], "relaxed_in": "r²SCAN", "starting_structure": "a calculated one from the Alexandria database"}, "ground_state": {"method": "r²SCAN", "program": "dft", "energy_above_hull_meV_per_atom": 25, "magnetic_order": "none"}, "notes_on_the_results": {"notes": ["The free electrons' plasma energy is 6.50 eV (7.1 across c and 5.0 along c). The plasmon is given for light polarised across c, where the crystal conducts best. That polarisation's ε₁ first rises through zero at 3.02 eV, but with an ε₂ of 11 that is too damped to count as a plasmon. The lowest zero that is sharp, or has little loss, is the plasmon at 12.19 eV.", "For light polarised across c, the ε₂ of the transitions between bands is already over 1 at 0.3 eV, the lowest energy that is looked at, so no onset is given. A clear window, in which it stays under 1 just above the plasmon, is looked for only where the plasmon lies under 5 eV.", "The absorption of a small sphere of it in water has no strong, clear peak between 0.5 and 5 eV, but rises to 75 μm² per μm³ by 5 eV. The sphere's plasmon needs ε₁ near −3.5 and a small ε₂.", "From 3.02 eV to 3.12 eV, ε₁ is negative for one polarisation and positive for another. But to count as hyperbolic it has to be larger in size than ε₂ in both, and no such range is 0.05 eV wide. Within that stretch it comes nearest at 3.08 eV, where ε is 0.13 + 12i across c and −5.2 + 13i along c."]}, "run_times": {"this_property": ["r²SCAN single point with independent-particle optics (8 atoms, 512 k-points, 102 bands, k·p interpolation between the k-points): 56 s on 4 vCPUs (AMD EPYC)."]}}